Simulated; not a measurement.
{"material": "amorphous SiO₂/largely crystalline HfO₂ with an oxide layer of 75% Al and 25% Ca", "family": "dipole layers between amorphous silica and largely crystalline hafnia", "design": {"dopant": "Ca", "codopant": "Al", "share": 75}, "added_cations_1e14_per_cm2": {"Al": 5.44, "Ca": 1.81}, "method": "Learned potentials made this structure. NEP89 quenched the two films, and PET-MAD relaxed them, and then, with every mass set to 25 u, melted the middle of the stack at 5000 K, held it at 3200 K for 4.5 ps, cooled it to 1400 K in 9 ps and then to 100 K, and relaxed it. r²SCAN at 500 eV (PAW, Γ point, dipole correction) then relaxed it for up to 12 steps, towards 0.12 eV/Å. Atoms tagged 0 stayed where the potentials put them, and those tagged 2 moved as one body. The undoped stacks' and crystalline oxides' values were calculated beforehand in the DFT code, with the same PAW files. A threshold shift is the vacuum step of a blank, which is the same stack with a layer of HfO₂, less this stack's.", "check_against_measurements": "This method missed its check: for six elements, differences between mean shifts were 0.32 V off, where 0.25 was allowed and predicting no change gives 0.44. That supports a large change's direction, and not its size. The other quantities are unchecked. Measured with Al alone, in other stacks: +40 mV for each 10¹⁴/cm² (Suarez-Segovia et al., IEEE Electron Device Letters), and +0.12 V for 0.56 nm of its oxide (Zheng et al., IEEE Transactions on Electron Devices, 2022). No measured shift was compared for Ca.", "limits": "There is no silicon channel, gate metal or fixed charge, and the layer was put at the interface by hand. The potentials have no explicit long-range electrostatics. PET-MAD's energies favour large dipoles more than r²SCAN's do, so it probably exaggerates differences between layers. The slab's free faces can set its gap. The melt's height is fixed by an assumed volume for each oxide, which the added thickness mostly repeats.", "note": "This is one small glass. Its step scatters from glass to glass by 0.6 to 1.2 V, depending on the layer, so only the mean of many is a prediction. A state's shares are as the DFT code divides it among the atoms, and another division would give other shares.", "zero_of_the_shifts": "The blank only adds HfO₂ to HfO₂, which should shift nothing, yet its vacuum step lies 0.26 ± 0.05 V from that of the stack with no layer, for an unknown cause. So the zero of these shifts is unsure by about that much, and those from the blank were mostly more negative than the measured ones. This layer's mean shift is negative from the blank and positive from the stack with no layer, so the calculation doesn't show which way it moves a threshold.", "threshold_shift_of_all_cells_V": {"mean": -0.211, "standard_error": 0.076, "cells": 126, "mean_from_the_stack_with_no_layer": 0.06}, "r2SCAN": {"vacuum_step_hafnia_less_silica_eV": -1.823, "slab_gap_eV": 4.03, "highest_filled_state_shares": {"O": 0.93, "Si": 0.04, "Hf": 0.0, "Ca": 0.02, "Al": 0.0}, "lowest_empty_state_shares": {"O": 0.4, "Si": 0.0, "Hf": 0.6, "Ca": 0.0, "Al": 0.0}, "threshold_shift_V": -0.001, "largest_force_left_eV_per_angstrom": 0.118, "dopants": {"Al": {"effective_coordination_number": 4.04, "oxygen_bond_angstrom": 1.769, "share_of_its_oxygens_on_Si": 0.45, "share_of_its_oxygens_on_Hf": 0.55}, "Ca": {"effective_coordination_number": 4.14, "oxygen_bond_angstrom": 2.349, "share_of_its_oxygens_on_Si": 0.5, "share_of_its_oxygens_on_Hf": 0.4}}, "Si_O_Si_bridges": 41, "oxygens_on_one_Si": 14, "O_O_bonds": 0}, "structure_from_the_learned_potentials": {"cell_angstrom": [10.5, 10.5, 28.0], "elements": "O Si O O O O O O Si Si O O O Si O O O Si O O Si O O O Si Si O Si Si Si Si O O O O O O Si Si O Si O Si O O O O O Si Si O O O Si O O O Si O O Si O Si O O Si Si O O O O O Hf O O O Hf O O O O O O O O O Hf O Hf O O O O O O O Hf O O O O O Hf O Hf O O O Hf O Hf Hf Hf O O O Hf O Hf Hf O O O Hf Hf O Hf O Hf O O Hf O O O Hf O Hf Hf Hf O Hf O O O O Ca O O O O Al O O Al Al O Ca O Al Al O Al", "tags": "1100001100011111010100011011000110001000100101011100010010010101011010002121112222112222121221221112211112122222121211112112212221221111121221111111111111111111111", "positions_angstrom": [[9.163, 4.877, 9.74], [0.879, 1.126, 9.189], [7.84, 9.416, 5.471], [8.157, 5.403, 7.261], [1.144, 0.239, 5.718], [3.814, 4.537, 5.459], [6.939, 8.967, 10.062], [6.657, 0.929, 9.598], [5.002, 1.686, 5.994], [2.759, 5.348, 6.421], [5.724, 2.92, 5.248], [4.039, 0.169, 11.959], [4.42, 9.767, 9.602], [3.25, 9.957, 10.75], [10.163, 6.287, 11.777], [4.046, 5.816, 15.868], [7.448, 3.324, 8.769], [8.876, 5.576, 11.183], [1.737, 1.59, 7.84], [6.699, 0.841, 16.214], [8.158, 5.497, 5.633], [0.932, 2.723, 5.52], [3.029, 6.828, 5.84], [8.305, 4.639, 12.412], [2.747, 7.822, 12.882], [9.995, 9.21, 8.524], [9.609, 8.605, 9.961], [2.92, 4.692, 12.787], [6.322, 9.556, 6.037], [4.019, 7.942, 6.455], [8.679, 4.283, 8.311], [5.166, 5.552, 9.842], [7.806, 6.77, 10.917], [1.177, 5.092, 6.32], [6.14, 9.698, 7.655], [0.122, 8.522, 5.475], [1.963, 0.151, 10.015], [4.744, 5.787, 8.317], [5.435, 4.437, 5.702], [9.903, 0.354, 8.573], [6.914, 4.257, 13.205], [5.652, 0.36, 5.377], [0.051, 3.935, 6.098], [7.177, 2.926, 14.078], [9.838, 3.474, 7.493], [5.016, 2.955, 9.782], [8.956, 8.503, 7.511], [0.188, 2.031, 10.29], [5.18, 1.397, 15.902], [6.175, 2.327, 8.882], [4.578, 7.365, 7.892], [5.369, 8.294, 5.624], [9.338, 4.465, 5.144], [8.221, 8.317, 10.79], [8.583, 6.984, 5.233], [2.973, 9.179, 6.365], [1.368, 4.584, 13.13], [1.333, 9.26, 6.322], [5.412, 1.902, 7.539], [3.329, 4.217, 11.284], [9.041, 8.372, 5.889], [2.683, 8.543, 11.42], [1.845, 1.586, 6.22], [1.238, 7.628, 13.591], [5.596, 4.886, 7.264], [4.841, 4.216, 10.757], [5.981, 9.946, 9.237], [3.397, 1.702, 5.811], [3.73, 8.62, 13.889], [3.217, 5.222, 8.004], [0.969, 8.95, 7.878], [6.674, 5.241, 5.004], [6.443, 7.83, 22.57], [1.562, 0.998, 17.386], [10.399, 6.091, 22.943], [9.234, 4.949, 17.255], [8.2, 9.463, 17.406], [1.512, 7.555, 17.068], [2.341, 9.587, 22.991], [5.146, 9.579, 22.94], [2.66, 4.332, 21.167], [10.44, 4.343, 20.98], [9.268, 9.603, 19.213], [9.344, 2.602, 19.311], [2.342, 6.081, 22.985], [7.916, 0.833, 21.179], [6.442, 0.83, 22.567], [7.588, 9.584, 22.996], [10.485, 4.353, 18.871], [10.446, 0.834, 20.983], [6.214, 5.278, 14.294], [10.392, 2.594, 22.934], [2.665, 0.832, 21.175], [5.906, 4.081, 11.947], [5.196, 7.824, 20.982], [7.918, 7.837, 21.186], [2.519, 9.633, 17.244], [4.119, 9.585, 19.325], [9.826, 3.069, 15.266], [5.189, 4.329, 20.974], [2.336, 2.586, 22.985], [1.338, 5.974, 19.043], [5.399, 0.829, 18.939], [9.493, 7.763, 17.333], [2.629, 2.655, 17.787], [10.448, 7.848, 20.991], [9.237, 6.204, 19.384], [7.912, 4.338, 21.174], [3.78, 6.081, 21.457], [7.583, 2.583, 22.985], [9.03, 6.087, 21.47], [1.192, 4.336, 22.563], [2.982, 6.14, 17.545], [5.195, 0.826, 20.979], [1.278, 2.732, 19.174], [5.145, 6.075, 22.935], [5.379, 7.975, 18.769], [5.083, 3.006, 16.098], [0.304, 7.718, 18.921], [0.192, 8.076, 15.474], [5.141, 2.582, 22.932], [8.831, 8.932, 15.201], [8.677, 0.697, 13.673], [1.198, 7.837, 22.573], [1.192, 0.836, 22.568], [4.116, 6.386, 19.255], [3.781, 9.582, 21.462], [7.588, 6.08, 22.994], [9.025, 2.587, 21.46], [6.687, 5.602, 18.551], [10.398, 9.595, 22.954], [3.776, 2.583, 21.456], [3.945, 2.349, 19.368], [4.19, 0.84, 17.193], [6.967, 7.682, 17.279], [8.387, 1.814, 15.235], [3.318, 6.31, 12.777], [6.438, 4.331, 22.562], [10.475, 0.934, 18.763], [9.034, 9.587, 21.474], [2.666, 7.835, 21.178], [5.5, 4.126, 18.938], [9.236, 0.692, 17.085], [1.415, 9.579, 15.623], [6.269, 9.309, 13.84], [3.759, 3.868, 13.851], [5.426, 7.469, 15.126], [1.299, 4.25, 17.018], [1.303, 9.492, 18.835], [8.53, 9.109, 12.151], [6.628, 9.746, 18.68], [10.365, 4.543, 15.926], [4.08, 8.098, 17.211], [3.789, 4.318, 17.915], [4.693, 10.068, 13.457], [4.79, 4.428, 15.082], [6.493, 2.464, 18.751], [9.053, 1.034, 11.29], [10.341, 6.02, 14.943], [8.176, 6.301, 17.869], [0.445, 6.01, 13.259], [4.482, 0.815, 14.622], [7.988, 9.566, 13.745]]}, "structure_after_r2SCAN": {"cell_angstrom": [10.5, 10.5, 28.0], "elements": "O Si O O O O O O Si Si O O O Si O O O Si O O Si O O O Si Si O Si Si Si Si O O O O O O Si Si O Si O Si O O O O O Si Si O O O Si O O O Si O O Si O Si O O Si Si O O O O O Hf O O O Hf O O O O O O O O O Hf O Hf O O O O O O O Hf O O O O O Hf O Hf O O O Hf O Hf Hf Hf O O O Hf O Hf Hf O O O Hf Hf O Hf O Hf O O Hf O O O Hf O Hf Hf Hf O Hf O O O O Ca O O O O Al O O Al Al O Ca O Al Al O Al", "tags": "1100001100011111010100011011000110001000100101011100010010010101011010002121112222112222121221221112211112122222121211112112212221221111121221111111111111111111111", "positions_angstrom": [[9.138, 4.953, 9.708], [0.831, 1.207, 9.151], [7.84, 9.416, 5.471], [8.157, 5.403, 7.261], [1.144, 0.239, 5.718], [3.814, 4.537, 5.459], [6.888, 9.019, 10.068], [6.667, 0.986, 9.591], [5.002, 1.686, 5.994], [2.759, 5.348, 6.421], [5.724, 2.92, 5.248], [4.022, 0.513, 11.807], [4.397, 9.958, 9.503], [3.257, 10.191, 10.66], [10.286, 6.428, 11.593], [4.232, 6.352, 15.7], [7.448, 3.324, 8.769], [8.952, 5.708, 11.13], [1.737, 1.59, 7.84], [6.827, 1.272, 16.068], [8.158, 5.497, 5.633], [0.932, 2.723, 5.52], [3.029, 6.828, 5.84], [8.422, 4.771, 12.367], [2.89, 8.154, 12.817], [9.995, 9.21, 8.524], [9.6, 8.593, 9.936], [3.028, 5.036, 12.83], [6.322, 9.556, 6.037], [4.019, 7.942, 6.455], [8.679, 4.283, 8.311], [5.217, 5.607, 9.826], [7.833, 6.885, 10.994], [1.177, 5.092, 6.32], [6.14, 9.698, 7.655], [0.122, 8.522, 5.475], [1.892, 0.281, 10.017], [4.744, 5.787, 8.317], [5.435, 4.437, 5.702], [9.903, 0.354, 8.573], [7.005, 4.524, 13.147], [5.652, 0.36, 5.377], [0.051, 3.935, 6.098], [7.157, 3.265, 14.136], [9.838, 3.474, 7.493], [5.014, 3.025, 9.815], [8.956, 8.503, 7.511], [0.121, 2.227, 10.123], [5.342, 1.91, 15.695], [6.139, 2.374, 8.88], [4.578, 7.365, 7.892], [5.369, 8.294, 5.624], [9.338, 4.465, 5.144], [8.212, 8.432, 10.78], [8.583, 6.984, 5.233], [2.973, 9.179, 6.365], [1.487, 5.006, 13.234], [1.333, 9.26, 6.322], [5.412, 1.902, 7.539], [3.393, 4.442, 11.357], [9.041, 8.372, 5.889], [2.826, 8.753, 11.323], [1.845, 1.586, 6.22], [1.35, 8.013, 13.433], [5.596, 4.886, 7.264], [4.882, 4.314, 10.777], [5.974, 10.011, 9.212], [3.397, 1.702, 5.811], [3.815, 9.052, 13.795], [3.217, 5.222, 8.004], [0.969, 8.95, 7.878], [6.674, 5.241, 5.004], [6.5, 8.418, 22.283], [1.648, 1.563, 17.098], [10.457, 6.679, 22.656], [9.281, 5.492, 16.989], [8.23, 10.036, 17.183], [1.562, 8.122, 16.772], [2.398, 10.175, 22.704], [5.203, 10.167, 22.653], [2.717, 4.92, 20.88], [10.498, 4.931, 20.693], [9.33, 10.18, 18.956], [9.421, 3.173, 19.021], [2.399, 6.67, 22.698], [7.973, 1.421, 20.892], [6.499, 1.418, 22.28], [7.645, 10.172, 22.71], [10.543, 4.917, 18.584], [10.504, 1.422, 20.696], [6.354, 5.675, 14.127], [10.449, 3.182, 22.647], [2.723, 1.42, 20.888], [6.0, 4.202, 11.917], [5.254, 8.412, 20.695], [7.976, 8.425, 20.899], [2.555, 10.197, 16.915], [4.163, 10.166, 19.061], [9.871, 3.562, 15.016], [5.246, 4.917, 20.687], [2.393, 3.174, 22.698], [1.386, 6.552, 18.761], [5.464, 1.386, 18.667], [9.537, 8.321, 17.073], [2.682, 3.239, 17.48], [10.506, 8.436, 20.704], [9.275, 6.786, 19.102], [7.97, 4.926, 20.887], [3.837, 6.669, 21.17], [7.64, 3.172, 22.698], [9.088, 6.675, 21.183], [1.249, 4.924, 22.276], [3.058, 6.741, 17.288], [5.252, 1.414, 20.692], [1.354, 3.306, 18.882], [5.202, 6.663, 22.648], [5.407, 8.577, 18.51], [5.248, 3.51, 16.082], [0.354, 8.29, 18.647], [0.214, 8.608, 15.228], [5.198, 3.17, 22.646], [8.859, 9.527, 15.012], [8.69, 1.16, 13.331], [1.255, 8.425, 22.286], [1.25, 1.424, 22.281], [4.163, 6.988, 18.988], [3.839, 10.171, 21.175], [7.645, 6.668, 22.708], [9.083, 3.175, 21.173], [6.75, 6.08, 18.215], [10.455, 10.183, 22.667], [3.834, 3.171, 21.169], [4.012, 2.906, 19.057], [4.29, 1.309, 16.898], [7.02, 8.238, 17.041], [8.578, 2.174, 15.017], [3.478, 6.641, 12.769], [6.495, 4.919, 22.275], [10.574, 1.501, 18.492], [9.092, 10.175, 21.187], [2.724, 8.423, 20.892], [5.556, 4.634, 18.635], [9.362, 1.217, 16.827], [1.411, 10.14, 15.316], [6.313, 9.783, 13.642], [3.867, 4.233, 13.91], [5.601, 7.956, 14.942], [1.326, 4.799, 16.721], [1.353, 10.061, 18.523], [8.564, 9.332, 12.058], [6.686, 10.285, 18.487], [10.383, 5.061, 15.651], [4.132, 8.681, 16.938], [3.781, 4.914, 17.703], [4.738, 10.528, 13.306], [4.96, 4.914, 15.017], [6.592, 2.994, 18.602], [8.903, 1.335, 11.001], [10.266, 6.558, 14.705], [8.225, 6.846, 17.594], [0.533, 6.418, 13.11], [4.692, 1.4, 14.355], [8.017, 10.039, 13.533]]}, "run_times": ["melt and quench of 2 cells with the learned potential PET-MAD, 64 runs (163 atoms): 1,989 to 5,285 s each on 4 vCPUs (AMD EPYC, Intel Xeon).", "r²SCAN relaxation, 127 runs (163 atoms): 100 to 832 s each on 16 vCPUs (AMD EPYC, Intel Xeon).", "HSE06 single point, 4 runs (163 atoms): 403 to 799 s each on 16 vCPUs (AMD EPYC, Intel Xeon)."]}